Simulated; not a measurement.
{"formula": "HgP2", "space_group": "P4_32_12", "property": "point defect", "of": {"defect": "Hg vacancy"}, "method": {"name": "HSE06 supercell at one k-point, with the atoms held where r²SCAN left them after a search in PBEsol, and corrected for its size", "program": "VASP 6.6.1, with our DFT code for the band gap and the permittivities, and pydefect 0.10.1 for the correction"}, "notes": ["Charges from +2 to −2 were calculated, in a supercell of 96 atoms whose images lie 10.6 Å apart. There, at one mean-value k-point, away from Γ, VASP relaxed 13 defect structures with PBEsol, and then, with r²SCAN, the best at each charge that the defect held. A relaxation stops, often at its first step in the second functional, once it is predicted to gain under 4 meV more in the first or 8 meV in the second, and that gain is counted. One that runs out of steps may have up to 50 meV left. The size correction (after Kumagai and Oba) uses a static permittivity of 15.4 to 15.8 by axis.", "VASP then ran HSE06 on three of the defect's structures and on the perfect cell, with the atoms held. Those are the states that were stable in r²SCAN or might become so, and the hybrid hasn't tested any other charge. The valence-band top is the perfect cell's highest level, moved by r²SCAN's step from its k-point to the true top, and the gap of 1.8 eV is HSE06's by our DFT code. These values leave out spin–orbit coupling, which hardly changes the ground state's gap.", "The remaining notes are on the crystal's structure and ground state.", "The gap in r²SCAN is typically 20 to 30% too narrow, by our tests."], "caution": "Some of these results are doubtful; see the notes after them.", "values": {"host_band_gap_eV": 1.82, "stable_charges": [0, -1, -2], "further_charges_may_be_stable": true, "transition_levels": [{"charges": "0/-1", "above_valence_band_eV": null, "below_conduction_band_eV": null}, {"charges": "-1/-2", "above_valence_band_eV": null, "below_conduction_band_eV": null}]}, "structure": {"cell": {"a": 5.291, "c": 19.747}, "sites": [["Hg", "8b", 0.1294, 0.3486, 0.2047], ["P", "8b", 0.0181, 0.0192, 0.6257], ["P", "8b", 0.1892, 0.708, 0.4343]], "relaxed_in": "r²SCAN", "starting_structure": "a guess, made by putting other elements into another crystal's structure, and relaxing or resizing it with learned potentials"}, "ground_state": {"method": "r²SCAN", "program": "our DFT code", "energy_above_hull_meV_per_atom": 0, "magnetic_order": "none"}, "notes_on_the_results": {"notes": ["A carrier is widely spread in the hybrid. In so small a cell its exchange with itself and the size correction then make its level too deep, so that isn't settled. In our tests such acceptors came out 0.15 to 0.35 eV deeper than measured.", "As the Fermi level rises through the gap, the defect's charge goes from 0 to −1, then −2. (0/−1) isn't settled, and came out 0.11 eV above the valence-band top and 1.71 eV below the conduction-band bottom. (−1/−2) isn't settled, and came out 0.35 eV above the valence-band top and 1.47 eV below the conduction-band bottom. No positive state was found to be stable in the gap.", "Counting from the valence-band top, the study from r²SCAN's energies, in the same gap, has (0/−1) at 0.03 eV; (−1/−2) at 0.19 eV.", "At a charge of 0, its 4 nearest P (at first 2.51 to 2.61 Å away) move about 0.15 Å inwards. At a charge of −1, with one unpaired electron, its 4 nearest P (at first 2.51 to 2.61 Å away) move about 0.15 Å inwards. At a charge of −2, its 4 nearest P (at first 2.51 to 2.61 Å away) move about 0.2 Å inwards.", "At a charge of 0 and −1 a carrier has a wide orbital, which in so small a cell gains up to 0.06 eV too much by exchange with itself, so it may be bound that much less.", "The study in r²SCAN has these doubts, which the hybrid hasn't tested. Two or more of the vacancy's holes can bond the anions around it in many ways, and the search began from few of those. In our tests on cations' vacancies a wider one lowered some states by over 1 eV, and changed the stable charges of 25 of 38, mostly by adding a positive one low in the gap. So at the charges that hold that many holes the energy may be too high, and a stable charge or a level may be missing or wrong.", "Another form of this crystal is 3 meV per atom lower, so this one may be unstable to a distortion that this supercell can't hold."], "on_the_method": {"known_error": "This sort of defect wasn't checked systematically, but donors' levels deeper than 0.1 eV were 0.3 eV from measured ones on average, and anion vacancies' 0.5 eV."}}, "run_times": {"this_property": ["Our DFT code, r²SCAN single point (24 atoms, 18 k-points): 10 s on 4 vCPUs (AMD EPYC).", "Our DFT code, HSE06 single point with band energies (24 atoms, 36 k-points, bands at 2 k-points): 2.8 min on 32 vCPUs (Intel Xeon).", "Our DFT code, r²SCAN single point with band energies (24 atoms, 36 k-points, bands at 4 k-points): 19 s on 4 vCPUs (AMD EPYC).", "Our DFT code, r²SCAN DFPT Γ-point phonons, permittivity and Born charges with their ground state (24 atoms, 50 k-points, further k-points of its own for the field's response): 3.1 min on 16 vCPUs (AMD EPYC).", "pydefect, finite-size charge corrections, 14 runs: 2 to 3 s each on 4 vCPUs, summing to 39 s.", "Its runs, timed or not, include those on the perfect crystal, and the semilocal search for the defect's structures."]}}